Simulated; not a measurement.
{"material": "amorphous SiO₂/largely crystalline HfO₂ with an oxide layer of 75% Tb and 25% Mg", "family": "dipole layers between amorphous silica and largely crystalline hafnia", "design": {"dopant": "Tb", "codopant": "Mg", "share": 25}, "added_cations_1e14_per_cm2": {"Mg": 1.81, "Tb": 5.44}, "method": "Learned potentials made this structure. NEP89 quenched the two films, and PET-MAD relaxed them, and then, with every mass set to 25 u, melted the middle of the stack at 5000 K, held it at 3200 K for 4.5 ps, cooled it to 1400 K in 9 ps and then to 100 K, and relaxed it. r²SCAN in our DFT code at 500 eV (PAW, Γ point, dipole correction) then relaxed it for up to 12 steps, towards 0.12 eV/Å. Atoms tagged 0 stayed where the potentials put them, and those tagged 2 moved as one body. The undoped stacks' and crystalline oxides' values were calculated beforehand in our DFT code, with the same PAW files. A threshold shift is the vacuum step of a blank, which is the same stack with a layer of HfO₂, less this stack's. The learned potential is poor for open 4f shells, so it melted Y in place of Tb, and only the DFT relaxation tells the two apart. There Tb is trivalent, with its 4f electrons held in the core, so their levels are left out of the gap.", "check_against_measurements": "This method missed its check: for six elements, differences between mean shifts were 0.32 V off, where 0.25 was allowed and predicting no change gives 0.44. That supports a large change's direction, and not its size. The other quantities are unchecked. No measured shift was compared for Tb.", "limits": "There is no silicon channel, gate metal or fixed charge, and the layer was put at the interface by hand. The potentials have no explicit long-range electrostatics. PET-MAD's energies favour large dipoles more than r²SCAN's do, so it probably exaggerates differences between layers. The slab's free faces can set its gap. The melt's height is fixed by an assumed volume for each oxide, which the added thickness mostly repeats.", "note": "This is one small glass. Its step scatters from glass to glass by 0.6 to 1.2 V, depending on the layer, so only the mean of many is a prediction. A state's shares are as our DFT code divides it among the atoms, and another division would give other shares.", "caution": "Some of these results are doubtful; see the notes after them.", "zero_of_the_shifts": "The blank only adds HfO₂ to HfO₂, which should shift nothing, yet its vacuum step lies 0.26 ± 0.05 V from that of the stack with no layer, for an unknown cause. So the zero of these shifts is unsure by about that much, and those from the blank were mostly more negative than the measured ones.", "threshold_shift_of_all_cells_V": {"mean": -0.389, "standard_error": 0.071, "cells": 128, "mean_from_the_stack_with_no_layer": -0.124}, "r2SCAN": {"vacuum_step_hafnia_less_silica_eV": -1.41, "slab_gap_eV": 4.069, "highest_filled_state_shares": {"O": 0.93, "Si": 0.02, "Hf": 0.0, "Mg": 0.0, "Tb": 0.04}, "lowest_empty_state_shares": {"O": 0.4, "Si": 0.0, "Hf": 0.6, "Mg": 0.0, "Tb": 0.0}, "threshold_shift_V": -0.431, "largest_force_left_eV_per_angstrom": 0.051, "dopants": {"Mg": {"effective_coordination_number": 4.55, "oxygen_bond_angstrom": 1.993, "share_of_its_oxygens_on_Si": 0.67, "share_of_its_oxygens_on_Hf": 0.33}, "Tb": {"effective_coordination_number": 5.28, "oxygen_bond_angstrom": 2.27, "share_of_its_oxygens_on_Si": 0.5, "share_of_its_oxygens_on_Hf": 0.5}}, "Si_O_Si_bridges": 41, "oxygens_on_one_Si": 14, "O_O_bonds": 0}, "structure_from_the_learned_potentials": {"cell_angstrom": [10.5, 10.5, 29.0], "elements": "O Si O Si O O Si Si O Si O Si O O O O Si O O O O Si Si O O O Si O O O O O Si O O O O Si O O O O Si O O Si Si Si O O O Si O O Si O O O O O O Si Si O O O O O Si Si Si Si O Hf O O Hf O O O Hf Hf O O O Hf O Hf O Hf O O Hf O O O O Hf O O O O O Hf Hf O O Hf Hf O O Hf Hf O Hf O O Hf O O O O O O O O Hf O Hf O Hf O O O O O O Hf O O O Hf Hf Hf Mg O Mg O Tb O O O Tb O O Tb Tb Tb O O Tb O O", "tags": "0011100001111100010101111001100101010111011010111111001101100000000000111122222221121211112122221211111121212222222221211112222111221212111121111111111111111111111", "positions_angstrom": [[10.264, 2.8, 5.412], [2.263, 7.018, 6.956], [9.566, 7.642, 14.329], [8.442, 0.38, 13.668], [4.22, 8.773, 9.891], [3.798, 2.827, 8.201], [10.419, 5.594, 7.452], [8.931, 3.667, 5.921], [3.517, 6.931, 5.953], [0.135, 8.816, 14.631], [4.056, 1.002, 9.963], [3.418, 2.506, 9.758], [8.082, 3.936, 11.189], [1.832, 2.416, 10.158], [2.628, 7.058, 8.537], [5.298, 7.05, 7.777], [6.586, 6.3, 8.369], [8.117, 1.108, 15.123], [7.691, 7.498, 8.434], [8.881, 6.424, 10.528], [1.378, 5.684, 6.773], [0.426, 1.901, 10.758], [5.829, 10.032, 12.698], [9.555, 2.208, 9.872], [0.552, 0.29, 10.938], [4.754, 1.205, 6.26], [3.985, 2.627, 6.597], [6.009, 10.302, 11.082], [10.452, 2.714, 12.104], [5.816, 10.239, 8.23], [1.142, 0.468, 6.042], [9.868, 10.192, 14.018], [9.658, 3.0, 8.482], [5.396, 0.663, 13.818], [2.437, 2.69, 6.048], [2.183, 4.503, 12.58], [10.167, 6.987, 8.228], [7.62, 5.505, 11.044], [7.171, 6.077, 12.46], [7.415, 9.636, 13.226], [7.506, 3.908, 5.134], [1.715, 8.425, 10.548], [5.027, 10.191, 9.766], [3.308, 9.922, 7.352], [8.558, 3.781, 13.721], [5.055, 7.336, 6.19], [0.639, 9.491, 9.956], [9.072, 7.469, 9.306], [6.494, 5.656, 9.861], [8.282, 1.473, 12.496], [9.629, 8.857, 9.914], [3.548, 4.891, 11.798], [1.452, 8.335, 6.448], [1.031, 9.946, 8.449], [3.053, 7.616, 10.02], [3.965, 3.723, 10.676], [5.306, 8.948, 5.966], [3.447, 6.352, 10.974], [4.788, 8.861, 12.983], [5.923, 6.235, 5.324], [10.247, 4.506, 8.634], [1.723, 9.815, 7.027], [6.281, 4.722, 5.896], [6.855, 5.044, 7.385], [4.933, 3.802, 5.968], [8.547, 2.899, 7.303], [9.44, 5.187, 6.23], [0.447, 2.175, 7.897], [0.943, 2.064, 6.327], [4.836, 10.209, 6.925], [1.83, 1.384, 16.641], [8.838, 3.032, 12.324], [5.372, 2.213, 17.545], [0.596, 9.212, 18.592], [0.639, 6.448, 23.802], [0.634, 8.89, 23.864], [9.388, 2.502, 23.441], [2.385, 6.497, 21.844], [4.134, 6.447, 23.801], [2.386, 1.25, 21.86], [2.385, 7.743, 23.433], [4.175, 3.836, 17.765], [7.598, 4.155, 16.227], [9.385, 9.222, 22.05], [9.689, 5.502, 17.982], [5.888, 2.502, 23.441], [2.716, 1.498, 15.29], [5.752, 1.567, 19.612], [4.35, 9.71, 16.278], [2.284, 6.504, 19.735], [5.882, 6.501, 21.843], [4.008, 2.67, 19.748], [0.638, 5.084, 22.325], [2.386, 3.968, 22.044], [7.636, 8.89, 23.866], [0.636, 3.646, 23.86], [9.381, 2.968, 17.961], [9.386, 7.746, 23.434], [7.456, 2.645, 19.501], [2.516, 8.153, 18.479], [7.609, 0.193, 20.237], [4.335, 4.314, 15.859], [0.278, 1.327, 16.265], [9.296, 6.677, 19.74], [4.136, 10.336, 22.342], [0.794, 0.017, 20.161], [9.388, 6.498, 21.847], [0.697, 4.114, 18.203], [7.637, 10.338, 22.344], [5.887, 3.972, 22.046], [7.637, 1.204, 23.818], [2.386, 2.5, 23.442], [0.636, 10.336, 22.342], [9.39, 3.968, 22.042], [7.639, 5.084, 22.323], [0.639, 1.203, 23.818], [4.134, 8.888, 23.862], [9.257, 1.63, 19.676], [4.137, 1.202, 23.817], [5.741, 4.718, 18.563], [4.122, 5.83, 20.25], [7.797, 5.211, 20.236], [0.638, 2.605, 19.736], [5.887, 9.226, 22.054], [7.64, 3.647, 23.856], [5.886, 1.254, 21.86], [5.885, 7.744, 23.433], [3.964, 0.059, 20.019], [7.507, 9.223, 18.795], [9.371, 0.148, 18.373], [4.136, 5.084, 22.325], [2.385, 9.222, 22.051], [6.998, 6.823, 15.041], [9.387, 1.249, 21.861], [9.326, 8.204, 18.376], [7.634, 6.449, 23.796], [5.438, 8.114, 18.819], [2.338, 1.486, 19.734], [2.487, 5.136, 18.236], [0.593, 7.772, 19.995], [4.135, 3.645, 23.858], [7.76, 4.363, 18.179], [4.083, 9.415, 18.233], [6.055, 6.436, 19.729], [7.784, 7.61, 13.451], [0.085, 8.964, 16.296], [9.307, 0.003, 16.4], [7.439, 6.47, 18.111], [2.655, 3.879, 14.552], [7.633, 7.845, 20.27], [0.851, 4.097, 16.027], [0.634, 5.259, 20.118], [3.418, 9.881, 14.318], [4.606, 4.79, 13.045], [1.622, 8.797, 14.117], [9.442, 3.1, 15.606], [8.586, 7.246, 16.392], [6.377, 4.948, 14.373], [2.286, 2.592, 17.705], [7.625, 9.37, 16.682], [6.084, 0.596, 16.109], [5.94, 0.015, 18.322], [2.151, 0.194, 17.829]]}, "structure_after_r2SCAN": {"cell_angstrom": [10.5, 10.5, 29.0], "elements": "O Si O Si O O Si Si O Si O Si O O O O Si O O O O Si Si O O O Si O O O O O Si O O O O Si O O O O Si O O Si Si Si O O O Si O O Si O O O O O O Si Si O O O O O Si Si Si Si O Hf O O Hf O O O Hf Hf O O O Hf O Hf O Hf O O Hf O O O O Hf O O O O O Hf Hf O O Hf Hf O O Hf Hf O Hf O O Hf O O O O O O O O Hf O Hf O Hf O O O O O O Hf O O O Hf Hf Hf Mg O Mg O Tb O O O Tb O O Tb Tb Tb O O Tb O O", "tags": "0011100001111100010101111001100101010111011010111111001101100000000000111122222221121211112122221211111121212222222221211112222111221212111121111111111111111111111", "positions_angstrom": [[10.264, 2.8, 5.412], [2.263, 7.018, 6.956], [9.623, 7.715, 14.051], [8.481, 0.442, 13.454], [4.203, 8.818, 9.866], [3.798, 2.827, 8.201], [10.419, 5.594, 7.452], [8.931, 3.667, 5.921], [3.517, 6.931, 5.953], [0.18, 8.895, 14.363], [4.064, 1.016, 9.986], [3.425, 2.511, 9.748], [8.103, 3.959, 10.998], [1.844, 2.411, 10.162], [2.628, 7.058, 8.537], [5.298, 7.05, 7.777], [6.586, 6.3, 8.369], [8.185, 1.22, 14.88], [7.691, 7.498, 8.434], [8.87, 6.464, 10.523], [1.378, 5.684, 6.773], [0.438, 1.9, 10.749], [5.899, 10.088, 12.565], [9.567, 2.185, 9.858], [0.567, 0.294, 10.941], [4.754, 1.205, 6.26], [3.985, 2.627, 6.597], [6.095, 10.312, 10.96], [10.438, 2.727, 12.083], [5.816, 10.239, 8.23], [1.142, 0.468, 6.042], [9.922, 10.278, 13.767], [9.658, 3.0, 8.482], [5.462, 0.784, 13.6], [2.437, 2.69, 6.048], [2.1, 4.585, 12.386], [10.167, 6.987, 8.228], [7.612, 5.516, 10.974], [7.12, 6.075, 12.37], [7.462, 9.679, 13.093], [7.506, 3.908, 5.134], [1.705, 8.435, 10.536], [5.032, 10.213, 9.728], [3.308, 9.922, 7.352], [8.457, 3.821, 13.519], [5.055, 7.336, 6.19], [0.634, 9.501, 9.95], [9.074, 7.491, 9.291], [6.454, 5.67, 9.843], [8.25, 1.497, 12.263], [9.621, 8.882, 9.901], [3.507, 4.942, 11.683], [1.452, 8.335, 6.448], [1.031, 9.946, 8.449], [3.05, 7.66, 9.991], [3.975, 3.752, 10.62], [5.306, 8.948, 5.966], [3.486, 6.41, 10.918], [4.85, 8.931, 12.869], [5.923, 6.235, 5.324], [10.247, 4.506, 8.634], [1.723, 9.815, 7.027], [6.281, 4.722, 5.896], [6.855, 5.044, 7.385], [4.933, 3.802, 5.968], [8.547, 2.899, 7.303], [9.44, 5.187, 6.23], [0.447, 2.175, 7.897], [0.943, 2.064, 6.327], [4.836, 10.209, 6.925], [1.886, 1.555, 16.386], [8.803, 3.053, 12.157], [5.367, 2.388, 17.308], [0.636, 9.388, 18.336], [0.675, 6.654, 23.525], [0.67, 9.096, 23.586], [9.424, 2.708, 23.164], [2.421, 6.703, 21.566], [4.17, 6.653, 23.523], [2.422, 1.456, 21.582], [2.421, 7.949, 23.155], [4.2, 4.038, 17.57], [7.6, 4.235, 16.02], [9.421, 9.428, 21.773], [9.716, 5.688, 17.715], [5.924, 2.708, 23.164], [2.794, 1.668, 15.048], [5.78, 1.755, 19.349], [4.389, 9.875, 16.039], [2.315, 6.694, 19.463], [5.918, 6.707, 21.565], [4.034, 2.864, 19.511], [0.674, 5.29, 22.048], [2.422, 4.174, 21.767], [7.673, 9.096, 23.588], [0.672, 3.852, 23.582], [9.432, 3.142, 17.719], [9.422, 7.952, 23.156], [7.493, 2.811, 19.237], [2.56, 8.338, 18.232], [7.669, 0.371, 19.96], [4.37, 4.517, 15.68], [0.345, 1.476, 15.977], [9.331, 6.868, 19.477], [4.172, 10.542, 22.064], [0.822, 0.212, 19.89], [9.425, 6.704, 21.569], [0.722, 4.305, 17.945], [7.673, 10.544, 22.066], [5.924, 4.178, 21.769], [7.673, 1.41, 23.541], [2.422, 2.706, 23.164], [0.672, 10.542, 22.065], [9.426, 4.174, 21.765], [7.675, 5.29, 22.046], [0.675, 1.409, 23.541], [4.17, 9.094, 23.584], [9.31, 1.798, 19.402], [4.173, 1.408, 23.54], [5.793, 4.886, 18.328], [4.152, 6.01, 19.965], [7.842, 5.395, 19.974], [0.686, 2.795, 19.481], [5.923, 9.432, 21.777], [7.676, 3.853, 23.579], [5.923, 1.46, 21.582], [5.921, 7.95, 23.155], [4.002, 0.249, 19.757], [7.527, 9.394, 18.531], [9.443, 0.345, 18.083], [4.172, 5.29, 22.047], [2.421, 9.428, 21.773], [7.028, 6.944, 14.868], [9.423, 1.455, 21.583], [9.358, 8.404, 18.139], [7.67, 6.655, 23.519], [5.482, 8.29, 18.533], [2.373, 1.677, 19.47], [2.507, 5.332, 17.966], [0.631, 7.965, 19.738], [4.171, 3.851, 23.58], [7.804, 4.526, 17.948], [4.124, 9.593, 17.982], [6.087, 6.622, 19.454], [7.813, 7.645, 13.247], [0.114, 9.069, 16.026], [9.377, 0.134, 16.13], [7.476, 6.64, 17.865], [2.661, 4.042, 14.375], [7.658, 8.026, 20.007], [0.849, 4.288, 15.804], [0.662, 5.457, 19.847], [3.433, 10.031, 14.091], [4.503, 4.832, 12.97], [1.675, 8.858, 13.873], [9.47, 3.234, 15.366], [8.66, 7.4, 16.158], [6.32, 5.05, 14.277], [2.318, 2.773, 17.441], [7.664, 9.537, 16.435], [6.129, 0.774, 15.871], [5.973, 0.197, 18.072], [2.197, 0.369, 17.562]]}, "notes_on_the_results": {"known_limit": "Where our DFT code holds a lanthanide's 4f shell in the core, it uses pslibrary's PAW files with an added f projector. That projector was set by agreement with VASP, so a repeat in VASP isn't wholly independent. "}, "run_times": ["melt and quench of 2 cells with the learned potential PET-MAD, 64 runs (163 atoms): 2,876 to 5,284 s each on 4 vCPUs (AMD EPYC, Intel Xeon).", "r²SCAN relaxation in our DFT code, 128 runs (163 atoms): 132 to 1,214 s each on 16 vCPUs (AMD EPYC, Intel Xeon).", "HSE06 single point in our DFT code, 4 runs (163 atoms): 536 to 1,090 s each on 16 vCPUs (AMD EPYC, Intel Xeon)."]}